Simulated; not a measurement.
{"formula": "Bi6TeO12", "space_group": "R-3", "property": "point defect", "of": {"defect": "Pb on Bi's site"}, "method": {"name": "r²SCAN+rVV10 supercell at one k-point, searched from several starting structures in PBEsol, corrected for its size, and set against HSE06's band edges", "program": "VASP 6.6.1, with our DFT code for the band edges and the permittivity, and pydefect 0.10.1 for the correction", "known_error": "Twenty-four acceptors' levels were 0.26 eV from measured ones on average, and mostly too deep; formation energies were 0.5 eV off for Schottky and Frenkel pairs, nearly all in halides, and a like calculation of neutral oxygen vacancies was 0.8 eV off."}, "notes": ["Charges from +1 to −1 were calculated, in a supercell of 76 atoms whose images lie 10.4 Å apart. There, at one mean-value k-point, away from Γ, VASP relaxed nine defect structures with PBEsol, and then, with r²SCAN+rVV10, the best at each charge that the defect held. A relaxation stops, often at its first step in the second functional, once it is predicted to gain under 4 meV more in the first or 8 meV in the second, and that gain is counted. One that runs out of steps may have up to 50 meV left. The size correction (after Kumagai and Oba) uses a static permittivity of 21 to 40 by axis.", "Spin–orbit coupling is left out, and could move a level in the 6p shell of Pb by half an eV or more, though hardly one in its 6s shell.", "Only the nearest neighbours are listed, so longer bonds may be left out. In such a compound of Bi, HSE06's gap may be too wide as well as too narrow, and the levels' depths err with it. The edges' error also passes into the formation energies of charged states, and of those with a shallow or localised carrier.", "The remaining notes are on the crystal's structure and ground state.", "Without spin–orbit coupling, a wide gap in r²SCAN+rVV10 of an oxide of Bi is typically within about 10% of the measured edge of absorption.", "With spin–orbit coupling a gap in r²SCAN+rVV10 is usually too narrow, so it needn't be nearer the real one than the gap without."], "caution": "Some of these results are doubtful; see the notes after them.", "values": {"host_band_gap_eV": 3.52, "stable_charges": [1, -1], "further_charges_may_be_stable": true, "transition_levels": [{"charges": "+1/-1", "above_valence_band_eV": 1.11, "below_conduction_band_eV": 2.42}], "formation_energy_with_fermi_level_at_valence_band_top_eV": {"+1": -0.22, "-1": 1.99}, "formation_energy_with_fermi_level_in_mid_gap_eV": 0.23, "growth_for_these_energies": {"favours_the_defect": "most", "chemical_potentials_from_elements_at_0_K_eV": {"Pb": -1.45, "Bi": -1.72}, "in_equilibrium_with": ["the phases into which the crystal would decompose, in its place", "O₂ gas at 1000 K and 1 bar", "solid Bi₂O₃ from the Materials Project", "solid Bi₆Te₂O₁₅", "solid Pb₅TeO₈ from the Materials Project"]}}, "structure": {"cell": {"a": 10.41, "c": 9.317}, "sites": [["Bi", "18f", 0.0465, 0.2393, 0.6558], ["Te", "3a", 0, 0, 0], ["O", "18f", 0.0428, 0.172, 0.8845], ["O", "18f", 0.039, 0.2019, 0.3902]], "relaxed_in": "r²SCAN+rVV10", "starting_structure": "a calculated one from the Open Quantum Materials Database"}, "ground_state": {"method": "r²SCAN+rVV10", "program": "our DFT code", "energy_above_hull_meV_per_atom": 17, "magnetic_order": "none"}, "notes_on_the_results": {"notes": ["Aligned by the mean electrostatic potential, HSE06's valence-band top lies 0.46 eV below r²SCAN+rVV10's, and its conduction-band bottom 0.27 eV above r²SCAN+rVV10's, whose gap is 2.79 eV with the supercell's settings. These values leave out spin–orbit coupling, which narrows the ground state's gap by 0.23 eV. Unless it is said below, a deep level stays put while those edges move, so its depth changes by that edge's shift.", "The level (+1/−1) takes more than one electron at once, but there the charge 0 lies 0.10 eV higher with its hole self-trapped (and its self-interaction taken out), so near that a negative U isn't shown.", "At a charge of −1, it has 6 O at 2.35 to 2.85 Å, where Bi had 6 O at 2.17 to 2.88 Å. At a charge of +1, it has 6 O at 2.15 to 2.45 Å, where Bi had 4 O at 2.17 to 2.50 Å.", "These energies put the crystal 17 meV per atom above its competing phases of other formulas, which is within the functional's error, so it is taken as level with them, which narrows the chemical potentials' range or fixes them.", "The following capture's numbers are only for information, and aren't settled, since one of its two states is never stable. At a charge of 0 the defect can capture an electron from the conduction-band bottom, which frees 2.52 eV. The atoms then move, by 2.8 amu^½ Å in mass-weighted distance, and give 0.82 eV to phonons, so the emission peaks at 1.69 eV. Of that relaxation, 0.26 eV is the correction for the cell's size, mostly for the ions' polarisation beyond it. The motion and its forces are only those within the cell. By the forces that set off that motion, the phonons' mean energy is 55 meV, and so the Huang–Rhys factor is 15. That makes the band 0.50 eV wide at half its height in the cold, and 0.56 eV at 300 K. The two states' parabolas cross 0.87 eV up, which is the classical barrier to capture without light. Any error in HSE06's gap passes into these energies. This capture is at the level (0/−1), 1.01 eV above the valence-band top and 2.52 eV below the conduction-band bottom. That isn't among the levels above, since the state at a charge of 0 misses being stable by 0.10 eV where it comes nearest. In that state the hole traps itself. 33% of its orbital is on one Pb, with 43% in all on five O nearby. The Pb's 4 bonds to O, of 2.35 to 2.65 Å, shorten by between 0.07 and 0.16 Å. Farther out, one O at 2.72 Å moves most, by 0.23 Å inwards.", "With the Fermi level at the valence-band top, the formation energy is 0.99 eV at a charge of 0. By these runs that charge is never stable.", "O₂ is taken as no richer than at 1000 K and 1 bar, and all else is at 0 K. With the Fermi level less than 0.22 eV above the valence-band top, or less than 1.53 eV below the conduction-band bottom, its energy is below zero, so it would form until it had pushed the Fermi level back."]}, "run_times": {"this_property": ["Our DFT code, r²SCAN single point (19 atoms, 54 k-points): 9 s on 4 vCPUs (AMD EPYC).", "Our DFT code, r²SCAN single point (19 atoms, 144 k-points): 9 s on 16 vCPUs (AMD EPYC).", "Our DFT code, r²SCAN single point with band energies, 3 runs (19 atoms, 54 k-points): from 9 s (bands at 48 k-points) to 12 s (bands at 68 k-points) on 16 vCPUs (AMD EPYC), summing to 30 s.", "Our DFT code, r²SCAN single point with band energies (19 atoms, 80 k-points, bands at 4 k-points): 12 s on 4 vCPUs (AMD EPYC).", "Our DFT code, HSE06 single point with band energies (19 atoms, 54 k-points, bands at 3 k-points): 1.8 min on 16 vCPUs (AMD EPYC).", "Our DFT code, r²SCAN DFPT Γ-point phonons, permittivity and Born charges with their ground state (19 atoms, 54 k-points, further k-points of its own for the field's response): 49 s on 16 vCPUs (AMD EPYC).", "pydefect, finite-size charge corrections, 15 runs: 2 to 3 s each on 4 vCPUs, summing to 37 s.", "Its runs, timed or not, include those on the perfect crystal, and any on an element, but not those behind its hull of competing phases."]}}